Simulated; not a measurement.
{"title": "The binding of In–Rh pairs in Ag", "host": {"structure": "face-centred cubic", "space_group": "Fm-3m (225)", "sites_in_the_supercell": 108, "its_shortest_side_Å": 12.3}, "method": "Plane-wave PAW DFT in VASP 6.6.1, at 0 K and with no zero-point energy, in one periodic supercell of the ideal crystal. The learned potential PET-MAD proposed starts, and r²SCAN relaxed them. PBEsol and RPBE are single points on those structures, scaled to each one's own volume, and might themselves prefer others. All three share r²SCAN's corrections for a denser k-mesh and for elastic images. Relaxations were at a fixed lattice, at 420 eV on a 2×2×2 shifted mesh. The pairs' began shaken, and any symmetry that they nearly ended with was then made exact. The guests' values are from final single points at 500 eV, on a 4×4×4 shifted mesh, with Gaussian smearing of 0.2 eV extrapolated to none. The denser mesh is 6×6×6 shifted, with r²SCAN's density held, so VASP warns of its stress and forces, which aren't used. The potential relaxed 15 placings of the pair, and r²SCAN 3 of those: the nearest few, and the potential's lowest. So a lower form, or a bound one further apart, can have been missed. Alone, Rh was relaxed with spin. No lone moment over 0.15 μB lasted, and the pairs ran without spin. A run with spin began with a few cycles of PBEsol+U, which aren't meant to converge, so that its moments started full. No value has a U.", "definitions": "A binding energy is the total energy of the two lone guests' cells, less that of the pair's cell and the perfect one, so it's positive where they attract. It's corrected for each cell's elastic energy with its periodic images, by point dipoles in an anisotropic continuum, from r²SCAN's stresses and stiffness in all three methods. Each guest is on the site that r²SCAN found lowest for it alone, of those listed as tried, and may shift in a pair. Only the lowest place of each sort is given, and another, such as a second kind of void, can lie within 0.03 eV. The host lacks only the atoms that the guests replace. No further vacancy, antisite or third guest takes part, and nothing precipitates, though any of those may lie far lower. Spins are collinear, with no spin–orbit coupling. A relaxation volume is that by which the free crystal would swell, and a moment is that in the atom's own sphere. A guest's neighbours are the host's atoms up to 0.35 Å beyond its nearest. A lone guest's offset of under 0.1 Å from its site may only be left from a shaken start.", "lab_check": "Pairs of two substitutional guests narrowly missed one of our marks against measurements. For five first-neighbour pairs of In in Cu and Ag, measured by perturbed angular correlation (tabulated by Baumvol et al., Phys. Rev. B 22, 5115), r²SCAN's mean error is 0.032 eV, or 29% of their mean binding, where the mark was 30%. But its mean error in their differences is 78% of the mean difference, where the mark was 70%. The sign is right in those five, and in five of six others of In in Ag (measured by Sternik and Królas). The sixth, In–Mn, attracts in the lab, while r²SCAN finds next to no binding. No other host, and no non-metal guest, was checked.", "known_errors": "The cell's size is probably the largest error. Going from 108 to 256 atoms moved r²SCAN's binding energy of the closest pair by 0.004 eV (2%) for Al–Al in Cu and 0.005 (10%) for Cu–Cu in Al, but by 0.08 (48%) for Ti–O in Al, whose greatest fell by 0.06 (60%). So one of under about 0.1 eV may be the cell's, even where the methods agree. Relaxing at the coarser settings can leave 0.02 eV, which is 20% of a weak binding of 0.1 eV. In five cases, denser meshes moved r²SCAN's by up to 0.024 eV (at most 14% of a case's largest), and the other two methods', with the shared correction, by up to 0.04 (at most 42%). In two, a higher cutoff with harder datasets moved them by up to 0.008 eV (5%). Those tests moved a lone guest's relaxation volume by up to 1.3 Å³ (20%). A harder search with the same potential, from another seed, found no lower pair in 6 of 6 cases. All these tests were in Al or Cu, but for one of the self-consistent mesh in Mo. Halving the smearing moves a binding energy by 0.005 eV on average (5% of a weak one), and by up to 0.025. No second code has repeated these values.", "host's_volume_per_atom_Å³": {"r²SCAN": 17.31, "PBEsol": 16.64, "RPBE": 18.67}, "lone_guests_in_r²SCAN": {"In": {"site": "in place of Ag", "neighbours_Å": "12 Ag at 2.93", "off_its_site_Å": 0.0, "Bader_charge": 0.47, "relaxation_volume_Å³": 3.2, "principal_elastic_dipoles_eV": [2.1, 2.1, 2.1]}, "Rh": {"site": "in place of Ag", "neighbours_Å": "12 Ag at 2.87", "off_its_site_Å": 0.0, "Bader_charge": -0.24, "moment_μB": 0.0, "relaxation_volume_Å³": -5.0, "principal_elastic_dipoles_eV": [-3.2, -3.2, -3.2]}}, "pairs": [{"distance_Å": 2.74, "binding_energy_eV": {"r²SCAN": 0.213, "PBEsol": 0.192, "RPBE": 0.175}, "of_which_the_corrections_eV": {"for_images": -0.003, "to_the_densest_mesh": -0.084}, "r²SCAN": {"their_sites'_distance_Å": 2.9, "shared_neighbours": 4, "change_in_relaxation_volume_Å³": 0.3, "host's_largest_move_Å": 0.04, "In": {"neighbours_Å": "4 Ag at 2.88, 2 Ag at 2.94, 4 Ag at 2.97, 1 Ag at 3.00", "off_its_site_Å": 0.12, "Bader_charge": 0.52}, "Rh": {"neighbours_Å": "2 Ag at 2.87, 8 Ag at 2.89, 1 Ag at 2.92", "off_its_site_Å": 0.04, "Bader_charge": -0.3}}}, {"distance_Å": 4.13, "binding_energy_eV": {"r²SCAN": -0.036, "PBEsol": -0.027, "RPBE": -0.047}, "of_which_the_corrections_eV": {"for_images": -0.003, "to_the_densest_mesh": -0.081}, "r²SCAN": {"their_sites'_distance_Å": 4.11, "shared_neighbours": 4, "change_in_relaxation_volume_Å³": 0.5, "host's_largest_move_Å": 0.04, "In": {"neighbours_Å": "4 Ag at 2.92, 8 Ag at 2.93", "off_its_site_Å": 0.01, "Bader_charge": 0.48}, "Rh": {"neighbours_Å": "4 Ag at 2.87, 8 Ag at 2.88", "off_its_site_Å": 0.01, "Bader_charge": -0.24}}}, {"distance_Å": 5.05, "binding_energy_eV": {"r²SCAN": -0.005, "PBEsol": 0.006, "RPBE": -0.02}, "of_which_the_corrections_eV": {"for_images": -0.003, "to_the_densest_mesh": -0.058}, "r²SCAN": {"their_sites'_distance_Å": 5.03, "shared_neighbours": 2, "change_in_relaxation_volume_Å³": 0.4, "host's_largest_move_Å": 0.05, "In": {"neighbours_Å": "3 Ag at 2.92, 5 Ag at 2.93, 4 Ag at 2.94", "off_its_site_Å": 0.0, "Bader_charge": 0.47}, "Rh": {"neighbours_Å": "3 Ag at 2.86, 8 Ag at 2.87, 1 Ag at 2.89", "off_its_site_Å": 0.02, "Bader_charge": -0.23}}}], "greatest_binding_energy_of_these_eV": {"r²SCAN": 0.213, "PBEsol": 0.192, "RPBE": 0.175}, "the_methods'_agreement": {"the_closest_form": "attracts in r²SCAN, PBEsol and RPBE", "each_method's_lowest_form": "attracts in r²SCAN, PBEsol and RPBE", "methods_that_prefer_another_form_than_r²SCAN's_by_over_0.02_eV": "none"}, "pairing_constant": {"about": "The number of pairs over the product of the lone guests' numbers, all three counted per host atom, in a dilute solution at equilibrium. It's summed over the listed forms that bind, each by its number of orientations, and has no vibrational or magnetic entropy, so it's good only to an order of magnitude at best. It's less sure where a lone guest rattles on its site, as F does in Cu, whose 24 orientations could as well count as one. The guests may not move fast enough to reach it.", "log10_at_100_°C": {"r²SCAN": 4.0, "PBEsol": 3.7, "RPBE": 3.4}, "log10_at_400_°C": {"r²SCAN": 2.7, "PBEsol": 2.6, "RPBE": 2.4}}, "atoms_near_r²SCAN's_lowest_pair_Å": "In 0.00 0.00 0.00; Rh 1.94 -1.94 0.00; Ag 4.00 0.06 0.00; Ag -0.06 -4.00 0.00; Ag 2.00 0.07 2.08; Ag -0.07 -2.00 2.08; Ag 2.00 0.07 -2.08; Ag -0.07 -2.00 -2.08; Ag 1.97 -4.00 2.03; Ag 4.00 -1.97 2.03; Ag 1.97 -4.00 -2.03; Ag 4.00 -1.97 -2.03; Ag 4.00 -4.00 0.00; Ag 1.99 2.16 0.00; Ag -2.16 -1.99 0.00; Ag -2.14 0.08 2.06; Ag -0.08 2.14 2.06; Ag -2.14 0.08 -2.06; Ag -0.08 2.14 -2.06; Ag -2.12 2.12 0.00", "doubts": ["Some of these results are doubtful; see the notes after them."], "notes_on_the_results": {"doubts": ["At 4.13 and 5.05 Å, the correction to the densest mesh is over half the size of r²SCAN's binding energy, and a denser one could change it again. The methods share that correction, so their agreement doesn't test it."]}, "run_times": ["a reference's energy against its size, by r²SCAN in VASP (1 atoms): 151 s on 32 vCPUs (AMD EPYC).", "a reference's energy against its size, by PBEsol in VASP (1 atoms): 57 s on 32 vCPUs (AMD EPYC).", "a reference's energy against its size, by RPBE in VASP (1 atoms): 54 s on 32 vCPUs (AMD EPYC).", "a relaxation by r²SCAN at the quick settings, in VASP, 6 runs (108 atoms): 757 to 4,430 s each on 32 vCPUs (AMD EPYC, Intel Xeon).", "the strained host, for its stiffness, by r²SCAN in VASP, 6 runs (1 atoms): 492 to 658 s each on 32 vCPUs (AMD EPYC).", "tests of the perfect cell for a distortion and a moment, by r²SCAN in VASP (108 atoms): 5,151 s on 32 vCPUs (Intel Xeon).", "a single point by r²SCAN at the final settings, and on a denser mesh with its density held, in VASP, 6 runs (108 atoms): 2,325 to 9,728 s each on 32 vCPUs (AMD EPYC, Intel Xeon).", "a search with the learned potential PET-MAD, 3 runs: 55 to 61 s each on 8 vCPUs (AMD EPYC).", "a single point by PBEsol at the final settings, in VASP, 6 runs (108 atoms): 362 to 3,709 s each on 32 vCPUs (AMD EPYC, Intel Xeon).", "a single point by RPBE at the final settings, in VASP, 6 runs (108 atoms): 410 to 3,439 s each on 32 vCPUs (AMD EPYC, Intel Xeon)."]}